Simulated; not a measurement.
{"material": "Fm-3m ScSe(100) on Im-3m Li(100)", "family": "joints between two conductors", "design": {"substrate": "Li", "film": "ScSe", "fit": 1}, "method": "One abrupt interface between two stoichiometric slabs in vacuum, at 0 K, with the film strained to the substrate. Indices are on the axes of each space group's standard setting. Each crystal was relaxed beforehand in r²SCAN+rVV10 in VASP. The learned potential PET-MAD ranked its faces and endings, and with D3 chose the arrangement, and but for magnetic metals and some other magnets set the film's thinning and inner displacements and each slab's far face, which DFT holds as they are. r²SCAN+rVV10 in our DFT code (PAW, 480 eV, dipole correction) relaxed up to 6 Å on each side of the interface, and the same atoms of each slab alone, for up to three pairs of endings. The values are those of the pair with the highest work of separation less the cost of its two cuts, which is the potential's less what the bare slabs gain in DFT.", "check_against_measurements": {"summary": "The works were compared with published values for 30 pairs. The 6 pairs of solid elements, whose values rest on estimated surface energies, were 0.27 J/m² off (root mean square), but the 24 of a metal on a carbide, nitride or boride, mostly measured as liquid drops and then raised by 28% (the median by which the solid metals' calculated surface energies exceed their liquids' measured surface tensions), were 1.3 J/m² too high on average, and their differences hardly beat predicting none (1.15 against 1.26 J/m²). The work functions of 41 faces, nearly all of elements, were 0.31 eV off, and 0.11 eV too low on average. Works between other compounds, and the distance, are unchecked. About a fifth of the library was added after this comparison: most of its magnets, ordered alloys and semimetals, every crystal of over 24 atoms, and those with Pr, Nd or a noble gas.", "properties": {"work of separation": {"bar": "missed, with an error in a change of 1.18 J/m², against a bar of 0.45 and 1.44 for predicting no change", "least_change_taken_as_resolved": "1.45 J/m²"}, "contact potential": {"bar": "missed, with an error in a change of 0.41 eV, against a bar of 0.30 and 0.82 for predicting no change", "least_change_taken_as_resolved": "0.45 eV"}}}, "warnings": ["Nothing tests how far the two crystals would react in time, or whether this interface could be grown. Other faces, endings or oxygen contents can give very different values."], "substrate": {"formula": "Li", "space_group": "Im-3m", "lattice_lengths_A": [3.474, 3.474, 3.474], "face": "(100)", "cells_in_the_ending": 1, "outer_planes_before_relaxing": "Li, Li at 1.7 Å", "bare_work_function_eV": 3.08}, "film": {"formula": "ScSe", "space_group": "Fm-3m", "lattice_lengths_A": [5.454, 5.454, 5.454], "face": "(100)", "cells_in_the_ending": 1, "outer_planes_before_relaxing": "ScSe, ScSe at 2.7 Å", "on_the_relaxed_bare_face": "each element's outermost atom lies at a depth of 0.0 Å for Se and 0.4 Å for Sc", "note": "The lattice lengths are the unstrained crystal's, and the bare levels the strained film's.", "bare_work_function_eV": 2.98}, "fit": "4 cells of ScSe(100) on 5 of Li(100), with [01-1] along [02-1], in 60.3 Å² and 75 atoms; the film is strained by +0.7% and +0.7% in the plane and +0.0% along its normal", "values": {"work_of_separation_J_per_m2": 0.73, "shortest_distance_across_A": 2.38, "contact_potential_eV": -0.1}, "standard_errors": {}, "definitions": {"work_of_separation_J_per_m2": "The energy to part the interface into two relaxed slabs, with the film still strained.", "shortest_distance_across_A": "The shortest distance between an atom of the substrate and one of the film.", "contact_potential_eV": "The film's work function less the substrate's, on the bare faces that join."}, "search": ["the learned potential PET-MAD, with D3's dispersion, relaxed 32 placings, and has a work of separation of 0.71 J/m² for this one", "ScSe ends, before relaxing and in one cell of its face, in ScSe, ScSe at 2.7 Å"], "other_endings": [], "bonding": "shortest distance across 2.38 Å (Se–Li, the film's atom first); contacts within 1.17 times their covalent radii and 0.7 Å of both atoms' shortest: Se–Li 11.6 per nm² at 2.38–2.90 Å, Sc–Li 9.9 per nm² at 3.01–3.37 Å", "structure": {"cell_A": [[3.474, 6.948, 0.0], [-6.948, 3.474, 0.0], [0.0, 0.0, 38.4]], "symbols": "Li Li Li Li Li Li Li Li Li Li Li Li Li Li Li Li Li Li Li Li Li Li Li Li Li Li Li Li Li Li Li Li Li Li Li Sc Se Sc Se Sc Se Sc Se Sc Se Sc Se Sc Se Sc Se Sc Se Sc Se Sc Se Sc Se Sc Se Sc Se Sc Se Sc Se Sc Se Sc Se Sc Se Sc Se", "substrate_atoms": 35, "positions_from_the_learned_potential_A": [[-3.47, 3.49, 7.48], [-1.74, 5.22, 9.33], [-3.47, 3.48, 11.01], [-1.74, 5.21, 12.69], [-3.58, 3.47, 14.41], [-1.91, 5.22, 16.09], [-3.84, 3.36, 17.48], [-3.47, 6.96, 7.48], [-1.74, 8.7, 9.33], [-3.47, 6.95, 11.01], [-1.74, 8.68, 12.69], [-3.44, 6.91, 14.24], [-1.77, 8.38, 16.12], [-3.67, 6.81, 17.67], [0.0, 0.01, 7.48], [-5.21, 5.22, 9.33], [-0.0, 0.0, 11.01], [-5.21, 5.21, 12.69], [-6.86, 3.5, 14.45], [-5.28, 5.44, 15.92], [0.15, 0.35, 17.67], [0.0, 3.49, 7.48], [1.74, 5.22, 9.33], [-0.0, 3.48, 11.01], [1.74, 5.21, 12.69], [-0.03, 3.6, 14.36], [2.03, 5.18, 15.96], [-0.12, 3.68, 17.56], [0.0, 6.96, 7.48], [-1.74, 1.75, 9.33], [-0.0, 6.95, 11.01], [-1.74, 1.74, 12.69], [0.05, 6.87, 14.47], [-1.75, 1.85, 15.97], [0.57, 6.71, 17.66], [-0.77, 7.55, 30.58], [-1.64, 1.47, 30.92], [-1.64, 1.47, 28.14], [-0.77, 7.55, 28.01], [-0.76, 7.56, 25.37], [-1.63, 1.48, 25.37], [-1.64, 1.46, 22.49], [-0.77, 7.55, 22.71], [-0.83, 7.61, 20.11], [-1.64, 1.41, 19.68], [-2.51, 4.08, 30.58], [0.1, 4.95, 30.92], [0.1, 4.95, 28.14], [-2.51, 4.08, 28.01], [-2.5, 4.09, 25.37], [0.1, 4.96, 25.37], [0.09, 4.94, 22.56], [-2.51, 4.06, 22.69], [-2.47, 4.06, 20.09], [0.07, 4.98, 19.78], [2.7, 5.82, 30.58], [-5.11, 3.21, 30.92], [-5.11, 3.21, 28.14], [2.7, 5.82, 28.01], [2.71, 5.82, 25.37], [-5.11, 3.22, 25.37], [-5.11, 3.2, 22.56], [2.7, 5.81, 22.7], [2.68, 5.75, 20.09], [-5.13, 3.23, 19.76], [0.96, 2.34, 30.58], [-3.38, 6.68, 30.92], [-3.37, 6.68, 28.14], [0.97, 2.34, 28.01], [0.97, 2.35, 25.37], [-3.37, 6.69, 25.37], [-3.37, 6.67, 22.68], [0.96, 2.33, 22.69], [0.97, 2.34, 20.08], [-3.37, 6.65, 20.02]], "relaxed_positions_A": [[-3.47, 3.49, 7.48], [-1.74, 5.22, 9.33], [-3.47, 3.48, 11.01], [-1.74, 5.21, 12.69], [-3.59, 3.46, 14.42], [-1.93, 5.24, 16.05], [-3.92, 3.36, 17.54], [-3.47, 6.96, 7.48], [-1.74, 8.7, 9.33], [-3.47, 6.95, 11.01], [-1.74, 8.68, 12.69], [-3.45, 6.9, 14.17], [-1.8, 8.37, 16.09], [-3.69, 6.79, 17.7], [0.0, 0.01, 7.48], [-5.21, 5.22, 9.33], [-0.0, 0.0, 11.01], [-5.21, 5.21, 12.69], [-6.87, 3.53, 14.45], [-5.29, 5.45, 15.88], [0.15, 0.39, 17.73], [0.0, 3.49, 7.48], [1.74, 5.22, 9.33], [-0.0, 3.48, 11.01], [1.74, 5.21, 12.69], [-0.05, 3.61, 14.37], [2.06, 5.17, 15.91], [-0.09, 3.75, 17.6], [0.0, 6.96, 7.48], [-1.74, 1.75, 9.33], [-0.0, 6.95, 11.01], [-1.74, 1.74, 12.69], [0.07, 6.88, 14.48], [-1.77, 1.89, 16.05], [0.6, 6.66, 17.71], [-0.78, 7.53, 30.64], [-1.65, 1.45, 30.98], [-1.65, 1.45, 28.21], [-0.78, 7.53, 28.08], [-0.77, 7.54, 25.43], [-1.64, 1.46, 25.43], [-1.64, 1.45, 22.54], [-0.77, 7.54, 22.76], [-0.82, 7.62, 20.19], [-1.63, 1.39, 19.72], [-2.52, 4.05, 30.64], [0.09, 4.92, 30.98], [0.09, 4.92, 28.21], [-2.52, 4.05, 28.08], [-2.51, 4.06, 25.43], [0.09, 4.93, 25.43], [0.09, 4.92, 22.63], [-2.51, 4.05, 22.76], [-2.46, 4.01, 20.18], [0.08, 4.98, 19.85], [2.69, 5.79, 30.64], [-5.12, 3.19, 30.98], [-5.12, 3.18, 28.21], [2.69, 5.79, 28.08], [2.7, 5.8, 25.43], [-5.12, 3.19, 25.43], [-5.11, 3.19, 22.62], [2.7, 5.8, 22.76], [2.7, 5.73, 20.18], [-5.13, 3.24, 19.83], [0.96, 2.32, 30.64], [-3.39, 6.66, 30.98], [-3.38, 6.66, 28.21], [0.96, 2.32, 28.08], [0.96, 2.33, 25.43], [-3.38, 6.67, 25.43], [-3.38, 6.66, 22.73], [0.95, 2.32, 22.76], [0.96, 2.35, 20.18], [-3.36, 6.63, 20.06]], "largest_force_eV_per_A": 0.018}, "run_times": ["structure search with the learned potential PET-MAD and D3 (75 atoms): 69 s on 16 vCPUs (Intel Xeon).", "r²SCAN+rVV10 relaxation of a slab in our DFT code, 2 runs (40 to 75 atoms): 28 to 72 s each on 16 vCPUs (AMD EPYC).", "r²SCAN+rVV10 single point of a slab in our DFT code, 2 runs (40 to 75 atoms): 33 to 91 s each on 16 vCPUs (AMD EPYC, Intel Xeon).", "r²SCAN+rVV10 relaxation of a slab in our DFT code (35 atoms): 85 s on 16 vCPUs (Intel Xeon).", "r²SCAN+rVV10 single point of a slab in our DFT code (35 atoms): 27 s on 16 vCPUs (Intel Xeon)."]}